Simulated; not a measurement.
{"formula": "BaRuO5", "space_group": "R-3c", "property": "refractive index and optical absorption", "method": {"name": "r²SCAN by independent particles, moved to HSE06's gap, without excitons, local fields, phonons or spin–orbit coupling", "program": "dft", "known_error": "In our tests on 54 crystals with direct gaps over 1.2 eV, it missed the refractive index measured below the gap by 3% on average, while Abbe numbers were about a quarter too high, and absorption near the edge was often only half the measured."}, "notes": ["The onsets share the error of HSE06's gap. In our tests on 13 compounds of Ru, Rh or Os without moments, to which it gave under 2.3 eV, HSE06's gap was always wider than the measured one, by 0.35 eV on average.", "Coordinates of k are in the reciprocal axes of the conventional cell.", "The remaining notes are on the crystal's structure and ground state.", "The gap in r²SCAN is typically 20 to 30% too narrow, by our tests."], "values": {"refractive_index_at_long_wavelengths": 2.45, "electronic_permittivity": 5.99, "refractive_index_at_589_nm": 3.0, "refractive_index_at_589_nm_by_polarisation": {"across c": 3.17, "along c": 2.63}, "birefringence_at_long_wavelengths": 0.253, "birefringence_at_589_nm": 0.538, "abbe_number": null, "onset_of_direct_absorption_at_1_per_μm_eV": 2.2, "onset_above_band_gap_eV": 0.11, "onset_of_direct_absorption_at_10_per_μm_eV": 2.32, "direct_absorption_at_589_nm_per_μm": 0, "efficiency_of_an_ideal_solar_cell_0.5_μm_thick_by_direct_absorption_percent": 17.3}, "structure": {"cell": {"a": 9.617, "c": 26.03}, "sites": [["Ba", "6b", 0, 0, 0], ["Ba", "12c", 0, 0, 0.1633], ["Ru", "18e", 0.355, 0, 0.25], ["O", "18e", 0.1723, 0, 0.25], ["O", "36f", 0.0036, 0.4444, 0.3092], ["O", "36f", 0.0843, 0.2016, 0.9173]], "relaxed_in": "r²SCAN", "starting_structure": "a calculated one from the Materials Project"}, "ground_state": {"method": "r²SCAN", "program": "dft", "energy_above_hull_meV_per_atom": 126, "magnetic_order": "none"}, "notes_on_the_results": {"notes": ["Every transition is moved up by 0.90 eV, which makes the least direct gap 2.20 eV, as in HSE06. The band gap in HSE06 is 2.09 eV, and without phonons nothing is absorbed between the two.", "The transition across r²SCAN's least direct gap, at a point near k = (0.28, 0.33, 0.11), is weak: its Kane energy 2|p|²/m is 0.01 eV, as a mean over polarisations. That is summed over the 2 transitions within about 0.03 eV of the lowest. The first transition at that point whose mean Kane energy is 1 eV or more lies 2.99 eV higher.", "The polarisations' onsets lie close together: their spread, from where one reaches 1 per μm to where all do, is 0.04 eV.", "Up to 9 eV, the mean ε₂, smoothed, has 5 peaks, of which the lowest in energy and the most prominent are 12 at 3.1 eV, 4.3 at 5.8 eV, 4.7 at 6.2 eV and 6.7 at 7.6 eV.", "The mean index rises by 0.4030 from 656 to 486 nm, for an Abbe number of 5.0, which doesn't count, since the crystal absorbs at or near those wavelengths.", "Sunlight (AM1.5G) offers 12.7 mA/cm² above the band gap of 2.09 eV, of which a film 500 nm thick on a mirror, with no reflection at its front, absorbs 10.5 by direct transitions. With only the radiative loss of a perfect absorber with that gap, a film's efficiency would be 17.3%."]}, "run_times": {"this_property": ["HSE06 single point with band energies (42 atoms, 25 k-points, bands at 5 k-points): 73 s on 32 vCPUs (AMD EPYC).", "r²SCAN single point with independent-particle optics (42 atoms, 3×3×3 k-mesh, 201 empty bands): 25 min on 16 vCPUs (AMD EPYC).", "r²SCAN single point with independent-particle optics (42 atoms, 3×3×3 k-mesh, 1 k-point for the optics, 116 empty bands): 55 s on 4 vCPUs (AMD EPYC).", "Together these used 7.3 vCPU-hours."]}}